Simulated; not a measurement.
{"material": "amorphous Nb₀.₆Ta₀.₄O₂.₅ on Ge", "family": "amorphous insulators on silicon, germanium and other cubic channels", "design": {"channel": "Ge", "host": "Nb", "guest": "Ta", "share": 0.4, "nitrogen": 0}, "what": "one periodic stack of amorphous Nb₀.₆Ta₀.₄O₂.₅ and Ge(001), with two interfaces", "formula": "Nb20Ta14Ge88O101", "method": "A stack is periodic, with two abrupt interfaces on Ge(001), and has no native oxide, interlayer, hydrogen or fixed charge. The insulator has just enough extra anions to take the electrons of the faces' cut bonds. The insulator was melted and quenched between the faces by the learned potential PET-MAD, with every mass set to 25 u, under restraints that keep the channel whole, its back bonds free of anions, the anions apart and the film unpolarised. Then r²SCAN relaxed it for up to about eight steps at one k-point, with the channel's inner planes held, and lined up the two sides by the potentials at their atoms. The insulator's edges are medians over 6 cells of the glass alone, which PET-MAD quenched and r²SCAN relaxed. They are from PBE0 with 1/ε∞ of exact exchange, in one snapshot of PET-MAD's zero-point and 300 K vibrations. The channel's edges are HSE06's at r²SCAN's lattice, with the valence edge raised as spin–orbit coupling raises r²SCAN's. The code is our DFT code, but for the channel's lattice and spin–orbit shift and the glass's ε∞, which are VASP's.", "check_against_measurements": {"summary": "This method failed its check, against internal photoemission from one group on 12 channels and photoemission from seven groups on silicon. Between channels, a change in the insulator's conduction edge over the channel's valence edge was 0.68 eV off (root mean square), where 0.5 was allowed and predicting no change gives 0.70. A change of insulator was 0.69 eV off for electrons, against 0.64, and 0.87 for holes, against 0.92. Without silica, both were about twice as far off as predicting no change. Against internal photoemission, the conduction edges of insulators other than silica lay 0.5 eV too low on silicon, on average, and 0.5 eV too high on germanium. Barriers for holes were 0.7 eV too high on average, and Al₂O₃'s and HfO₂'s on silicon 0.9 to 2.3 eV too high. Nine of the alloy channels weren't compared, SiGe among them. The channel's gap, which the barrier for electrons subtracts, is unchecked, as are the density, the permittivity and the bonds.", "properties": {}}, "caveats": ["The potential feels no long-range field, and it sets where the ions near the interface end up, and so the interface's dipole. Melting eight pairs again in r²SCAN moved their mean barriers by up to 0.7 eV, and the standard errors leave that out.", "A stack has a gap if r²SCAN gives it over 0.3 eV at its one k-point. The others are averaged in, and the mean is unsound if they are the majority.", "By our own rule, a cell is partly crystallised if its cations' strongest Bragg peak is over half a perfect crystal's. Glassy ones have 0.15 to 0.4 of it, and some lie between.", "The hybrid's gaps of these glasses can miss those of real films by about 2 eV either way. Silica's is 9.9 eV against a measured 8.9 (Afanas'ev and Stesmans, 2000)."], "this_stack": {"electron_barrier_ev": 1.286, "hole_barrier_ev": 3.151, "r2scan_gap_at_one_k_point_ev": 0.92}, "mean_of_all_stacks": {"electron_barrier_ev": 1.093, "hole_barrier_ev": 3.344, "percent_with_a_gap": 100.0}, "partly_crystallised": false, "strongest_bragg_peak_of_the_cations": 0.234, "mean_atom_of_the_channel_faces": {"bonds_to_insulator_anions": 2.125, "bonds_to_insulator_cations": 0.0, "bonds_along_the_face": 0.0, "share_with_under_four_bonds": 0.0}, "largest_force_left_ev_angstrom": 0.113, "quench_ps": 13.8, "structure_from_learned_potential": {"lattice_angstrom": [[11.361, 0.0, 0.0], [0.0, 11.361, 0.0], [0.0, 0.0, 35.417]], "sites_fractional": [["Ge", 0.0233, 0.0372, 0.3985], ["Ge", 0.2375, 0.2363, 0.3923], ["Ge", 0.0237, 0.5252, 0.4034], ["Ge", 0.2341, 0.7318, 0.3971], ["Ge", 0.4993, 0.0144, 0.4043], ["Ge", 0.7228, 0.2186, 0.3994], ["Ge", 0.5252, 0.5401, 0.4029], ["Ge", 0.7492, 0.7376, 0.4083], ["Ge", 0.1218, 0.3842, 0.3598], ["Ge", 0.3812, 0.1219, 0.3574], ["Ge", 0.1256, 0.8818, 0.3612], ["Ge", 0.3798, 0.6289, 0.3594], ["Ge", 0.6223, 0.3792, 0.3645], ["Ge", 0.8765, 0.1336, 0.359], ["Ge", 0.6249, 0.8733, 0.3672], ["Ge", 0.8761, 0.6279, 0.3637], ["Ge", 0.0006, 0.2563, 0.32], ["Ge", 0.2512, 0.9987, 0.32], ["Ge", 0.999, 0.7535, 0.3222], ["Ge", 0.2546, 0.5014, 0.3207], ["Ge", 0.5029, 0.2566, 0.321], ["Ge", 0.7495, 0.997, 0.3232], ["Ge", 0.5055, 0.7554, 0.3218], ["Ge", 0.7518, 0.4994, 0.3232], ["Ge", 0.125, 0.125, 0.2807], ["Ge", 0.375, 0.375, 0.2807], ["Ge", 0.125, 0.625, 0.2807], ["Ge", 0.375, 0.875, 0.2807], ["Ge", 0.625, 0.125, 0.2807], ["Ge", 0.875, 0.375, 0.2807], ["Ge", 0.625, 0.625, 0.2807], ["Ge", 0.875, 0.875, 0.2807], ["Ge", 0.0, 0.0, 0.2406], ["Ge", 0.25, 0.25, 0.2406], ["Ge", 0.0, 0.5, 0.2406], ["Ge", 0.25, 0.75, 0.2406], ["Ge", 0.5, 0.0, 0.2406], ["Ge", 0.75, 0.25, 0.2406], ["Ge", 0.5, 0.5, 0.2406], ["Ge", 0.75, 0.75, 0.2406], ["Ge", 0.125, 0.375, 0.2005], ["Ge", 0.375, 0.125, 0.2005], ["Ge", 0.125, 0.875, 0.2005], ["Ge", 0.375, 0.625, 0.2005], ["Ge", 0.625, 0.375, 0.2005], ["Ge", 0.875, 0.125, 0.2005], ["Ge", 0.625, 0.875, 0.2005], ["Ge", 0.875, 0.625, 0.2005], ["Ge", 0.0, 0.25, 0.1604], ["Ge", 0.25, 0.0, 0.1604], ["Ge", 0.0, 0.75, 0.1604], ["Ge", 0.25, 0.5, 0.1604], ["Ge", 0.5, 0.25, 0.1604], ["Ge", 0.75, 0.0, 0.1604], ["Ge", 0.5, 0.75, 0.1604], ["Ge", 0.75, 0.5, 0.1604], ["Ge", 0.125, 0.125, 0.1203], ["Ge", 0.375, 0.375, 0.1203], ["Ge", 0.125, 0.625, 0.1203], ["Ge", 0.375, 0.875, 0.1203], ["Ge", 0.625, 0.125, 0.1203], ["Ge", 0.875, 0.375, 0.1203], ["Ge", 0.625, 0.625, 0.1203], ["Ge", 0.875, 0.875, 0.1203], ["Ge", 0.9922, 0.0118, 0.0789], ["Ge", 0.2468, 0.2493, 0.0773], ["Ge", 0.0047, 0.4989, 0.0803], ["Ge", 0.2446, 0.7539, 0.0803], ["Ge", 0.5042, 0.9992, 0.0794], ["Ge", 0.7489, 0.2488, 0.079], ["Ge", 0.5009, 0.5033, 0.0807], ["Ge", 0.7483, 0.7485, 0.0806], ["Ge", 0.1204, 0.3804, 0.0357], ["Ge", 0.3816, 0.1247, 0.0392], ["Ge", 0.1199, 0.8869, 0.0425], ["Ge", 0.3755, 0.6302, 0.0426], ["Ge", 0.6249, 0.3776, 0.0413], ["Ge", 0.8658, 0.1303, 0.0339], ["Ge", 0.6261, 0.8701, 0.0391], ["Ge", 0.8838, 0.6303, 0.0437], ["Ge", 0.9592, 0.2965, 0.9927], ["Ge", 0.2575, 0.9927, 0.0021], ["Ge", 0.0024, 0.7579, 0.003], ["Ge", 0.2803, 0.4874, 0.0021], ["Ge", 0.4858, 0.2707, 0.0003], ["Ge", 0.7611, 0.9723, 0.9949], ["Ge", 0.4608, 0.7825, 0.0014], ["Ge", 0.7587, 0.5062, 0.0064], ["Ta", 0.0816, 0.3832, 0.74], ["O", 0.1365, 0.3543, 0.8665], ["Nb", 0.997, 0.3813, 0.8412], ["O", 0.2178, 0.4692, 0.7512], ["O", 0.9432, 0.1475, 0.5778], ["O", 0.3172, 0.4144, 0.8197], ["O", 0.7779, 0.2629, 0.4435], ["O", 0.4567, 0.4909, 0.7603], ["O", 0.3169, 0.3021, 0.5065], ["O", 0.853, 0.9396, 0.7978], ["O", 0.7448, 0.7768, 0.9281], ["O", 0.2169, 0.0669, 0.4923], ["O", 0.9119, 0.7139, 0.783], ["Nb", 0.0987, 0.1255, 0.9222], ["Nb", 0.8472, 0.8953, 0.6134], ["Nb", 0.7804, 0.221, 0.7203], ["Ta", 0.7728, 0.3769, 0.9152], ["O", 0.5896, 0.3151, 0.8051], ["O", 0.6382, 0.6317, 0.4217], ["O", 0.3076, 0.8979, 0.8326], ["O", 0.0548, 0.791, 0.8245], ["O", 0.6732, 0.3311, 0.7375], ["Ta", 0.4331, 0.9584, 0.7983], ["O", 0.4947, 0.7299, 0.9558], ["Ta", 0.5932, 0.6949, 0.8326], ["O", 0.7541, 0.065, 0.739], ["O", 0.0669, 0.291, 0.4912], ["O", 0.0282, 0.2509, 0.9502], ["Ta", 0.0918, 0.6623, 0.8597], ["O", 0.0257, 0.0932, 0.8037], ["O", 0.6807, 0.3092, 0.8777], ["O", 0.0131, 0.7247, 0.7206], ["O", 0.355, 0.8569, 0.5116], ["O", 0.905, 0.4111, 0.8896], ["Nb", 0.9707, 0.4863, 0.6507], ["Ta", 0.0203, 0.6739, 0.5616], ["O", 0.3743, 0.3704, 0.9889], ["O", 0.1336, 0.1429, 0.4195], ["O", 0.8333, 0.7768, 0.4485], ["O", 0.6344, 0.0939, 0.4096], ["O", 0.087, 0.5696, 0.9083], ["Ta", 0.7265, 0.9106, 0.7605], ["O", 0.4849, 0.0962, 0.8163], ["O", 0.7775, 0.4494, 0.4899], ["O", 0.8565, 0.2696, 0.5178], ["O", 0.7496, 0.8057, 0.6361], ["Ta", 0.1635, 0.0887, 0.7722], ["O", 0.9035, 0.0024, 0.5076], ["O", 0.2176, 0.6925, 0.7691], ["O", 0.5182, 0.856, 0.8371], ["O", 0.2829, 0.5486, 0.9551], ["Nb", 0.8936, 0.0944, 0.8367], ["O", 0.9416, 0.98, 0.4346], ["O", 0.9721, 0.8028, 0.5946], ["O", 0.5499, 0.2621, 0.455], ["O", 0.0166, 0.7553, 0.9508], ["O", 0.9831, 0.4706, 0.4479], ["O", 0.9507, 0.7524, 0.8835], ["O", 0.9931, 0.552, 0.8359], ["O", 0.8792, 0.0379, 0.6425], ["O", 0.6771, 0.5124, 0.9169], ["O", 0.6723, 0.6096, 0.9817], ["O", 0.7742, 0.9631, 0.5696], ["O", 0.0828, 0.4298, 0.6846], ["O", 0.7494, 0.6976, 0.8585], ["O", 0.1327, 0.6519, 0.9958], ["O", 0.7192, 0.5615, 0.748], ["O", 0.2222, 0.1653, 0.8916], ["O", 0.0634, 0.3571, 0.7933], ["Ta", 0.9493, 0.8681, 0.4785], ["Ta", 0.0756, 0.7758, 0.766], ["O", 0.4027, 0.932, 0.9063], ["O", 0.3147, 0.0112, 0.7641], ["O", 0.864, 0.5739, 0.6798], ["Nb", 0.9016, 0.869, 0.9241], ["O", 0.9612, 0.5053, 0.7464], ["O", 0.4102, 0.0063, 0.4447], ["O", 0.7001, 0.7866, 0.8004], ["O", 0.1118, 0.864, 0.4718], ["O", 0.7283, 0.1891, 0.5886], ["O", 0.0193, 0.5714, 0.6099], ["Nb", 0.3799, 0.8224, 0.8749], ["O", 0.5631, 0.387, 0.5126], ["O", 0.8508, 0.4146, 0.9734], ["O", 0.6335, 0.539, 0.817], ["O", 0.9774, 0.1381, 0.8804], ["O", 0.8836, 0.2672, 0.8286], ["O", 0.5569, 0.9214, 0.7628], ["O", 0.2287, 0.6125, 0.8363], ["Nb", 0.9364, 0.4157, 0.4969], ["O", 0.9479, 0.7568, 0.5183], ["O", 0.858, 0.9382, 0.8675], ["Nb", 0.2874, 0.9102, 0.4728], ["O", 0.3379, 0.8681, 0.9851], ["O", 0.4367, 0.2614, 0.8665], ["Nb", 0.5921, 0.2052, 0.8446], ["Nb", 0.6074, 0.4502, 0.7723], ["O", 0.3128, 0.7889, 0.4347], ["Ta", 0.8231, 0.1013, 0.5428], ["O", 0.1471, 0.2123, 0.7388], ["Nb", 0.4478, 0.3628, 0.4768], ["Nb", 0.2029, 0.2187, 0.4782], ["O", 0.7778, 0.2275, 0.9405], ["Ta", 0.63, 0.6675, 0.9316], ["O", 0.9081, 0.3507, 0.629], ["Nb", 0.8603, 0.7959, 0.8334], ["O", 0.5223, 0.6918, 0.8845], ["O", 0.4487, 0.4949, 0.4446], ["O", 0.61, 0.0338, 0.981], ["O", 0.2971, 0.2904, 0.4362], ["O", 0.4399, 0.6604, 0.8077], ["Ta", 0.3137, 0.5565, 0.7902], ["O", 0.1004, 0.935, 0.7554], ["O", 0.2475, 0.1715, 0.8122], ["O", 0.5417, 0.2417, 0.9547], ["O", 0.1673, 0.6947, 0.5539], ["O", 0.7538, 0.2196, 0.6696], ["O", 0.9277, 0.2785, 0.7271], ["O", 0.0319, 0.9678, 0.9221], ["Nb", 0.846, 0.1913, 0.6219], ["Nb", 0.6474, 0.1214, 0.9369], ["O", 0.133, 0.6285, 0.4164], ["O", 0.6813, 0.1452, 0.5141], ["O", 0.2271, 0.7511, 0.8983], ["Nb", 0.6979, 0.2928, 0.4907], ["O", 0.7251, 0.1142, 0.8284], ["O", 0.1918, 0.0694, 0.9643], ["Ta", 0.2836, 0.2765, 0.8498], ["O", 0.7885, 0.0002, 0.9421], ["O", 0.776, 0.8003, 0.7272], ["O", 0.882, 0.867, 0.9846], ["Nb", 0.8624, 0.6315, 0.7325], ["O", 0.9845, 0.5173, 0.533], ["O", 0.5933, 0.0873, 0.8903], ["Nb", 0.1688, 0.6595, 0.9418]]}, "structure_after_r2scan": {"lattice_angstrom": [[11.361, 0.0, 0.0], [0.0, 11.361, 0.0], [0.0, 0.0, 35.417]], "sites_fractional": [["Ge", 0.0213, 0.0314, 0.3978], ["Ge", 0.2369, 0.2323, 0.3909], ["Ge", 0.0199, 0.5196, 0.402], ["Ge", 0.2323, 0.7239, 0.3979], ["Ge", 0.4996, 0.0111, 0.4023], ["Ge", 0.7212, 0.2141, 0.3989], ["Ge", 0.5233, 0.5344, 0.4021], ["Ge", 0.7457, 0.7302, 0.4056], ["Ge", 0.1208, 0.3799, 0.3596], ["Ge", 0.3803, 0.1192, 0.3568], ["Ge", 0.1272, 0.877, 0.3623], ["Ge", 0.3782, 0.6256, 0.3594], ["Ge", 0.6213, 0.3746, 0.3648], ["Ge", 0.8758, 0.1301, 0.359], ["Ge", 0.6234, 0.8692, 0.3667], ["Ge", 0.8752, 0.6236, 0.3623], ["Ge", 0.9987, 0.2535, 0.3194], ["Ge", 0.249, 0.9957, 0.3196], ["Ge", 0.9991, 0.752, 0.3218], ["Ge", 0.2528, 0.4993, 0.3202], ["Ge", 0.5015, 0.2551, 0.3204], ["Ge", 0.7476, 0.9948, 0.3226], ["Ge", 0.5033, 0.7528, 0.3211], ["Ge", 0.7495, 0.4963, 0.3223], ["Ge", 0.125, 0.125, 0.2807], ["Ge", 0.375, 0.375, 0.2807], ["Ge", 0.125, 0.625, 0.2807], ["Ge", 0.375, 0.875, 0.2807], ["Ge", 0.625, 0.125, 0.2807], ["Ge", 0.875, 0.375, 0.2807], ["Ge", 0.625, 0.625, 0.2807], ["Ge", 0.875, 0.875, 0.2807], ["Ge", 0.0, 0.0, 0.2406], ["Ge", 0.25, 0.25, 0.2406], ["Ge", 0.0, 0.5, 0.2406], ["Ge", 0.25, 0.75, 0.2406], ["Ge", 0.5, 0.0, 0.2406], ["Ge", 0.75, 0.25, 0.2406], ["Ge", 0.5, 0.5, 0.2406], ["Ge", 0.75, 0.75, 0.2406], ["Ge", 0.125, 0.375, 0.2005], ["Ge", 0.375, 0.125, 0.2005], ["Ge", 0.125, 0.875, 0.2005], ["Ge", 0.375, 0.625, 0.2005], ["Ge", 0.625, 0.375, 0.2005], ["Ge", 0.875, 0.125, 0.2005], ["Ge", 0.625, 0.875, 0.2005], ["Ge", 0.875, 0.625, 0.2005], ["Ge", 0.0, 0.25, 0.1604], ["Ge", 0.25, 0.0, 0.1604], ["Ge", 0.0, 0.75, 0.1604], ["Ge", 0.25, 0.5, 0.1604], ["Ge", 0.5, 0.25, 0.1604], ["Ge", 0.75, 0.0, 0.1604], ["Ge", 0.5, 0.75, 0.1604], ["Ge", 0.75, 0.5, 0.1604], ["Ge", 0.125, 0.125, 0.1203], ["Ge", 0.375, 0.375, 0.1203], ["Ge", 0.125, 0.625, 0.1203], ["Ge", 0.375, 0.875, 0.1203], ["Ge", 0.625, 0.125, 0.1203], ["Ge", 0.875, 0.375, 0.1203], ["Ge", 0.625, 0.625, 0.1203], ["Ge", 0.875, 0.875, 0.1203], ["Ge", 0.993, 0.0105, 0.0791], ["Ge", 0.2467, 0.2488, 0.0778], ["Ge", 0.0053, 0.4981, 0.0808], ["Ge", 0.2457, 0.7524, 0.0808], ["Ge", 0.5058, 0.9974, 0.0796], ["Ge", 0.7493, 0.2468, 0.0792], ["Ge", 0.5022, 0.5015, 0.0808], ["Ge", 0.748, 0.7485, 0.0807], ["Ge", 0.1192, 0.3786, 0.0359], ["Ge", 0.3805, 0.1219, 0.0399], ["Ge", 0.1199, 0.8834, 0.0425], ["Ge", 0.3759, 0.6283, 0.0426], ["Ge", 0.625, 0.374, 0.0408], ["Ge", 0.8641, 0.1264, 0.0338], ["Ge", 0.6282, 0.8696, 0.0383], ["Ge", 0.8847, 0.63, 0.044], ["Ge", 0.9597, 0.2889, 0.9945], ["Ge", 0.2604, 0.9871, 0.0031], ["Ge", 0.0031, 0.7548, 0.0032], ["Ge", 0.2786, 0.4842, 0.0036], ["Ge", 0.4833, 0.2666, 0.0012], ["Ge", 0.7621, 0.9728, 0.9941], ["Ge", 0.4649, 0.7773, 0.0018], ["Ge", 0.7622, 0.5025, 0.0077], ["Ta", 0.0808, 0.3709, 0.7393], ["O", 0.1376, 0.3449, 0.8665], ["Nb", 0.9945, 0.3665, 0.8419], ["O", 0.2197, 0.4513, 0.7509], ["O", 0.9347, 0.1283, 0.5756], ["O", 0.3175, 0.3986, 0.8195], ["O", 0.7741, 0.2566, 0.4437], ["O", 0.4597, 0.4783, 0.7614], ["O", 0.3087, 0.2895, 0.5043], ["O", 0.8506, 0.9265, 0.7979], ["O", 0.7456, 0.7692, 0.9284], ["O", 0.2111, 0.0569, 0.4898], ["O", 0.911, 0.7005, 0.7819], ["Nb", 0.0985, 0.1166, 0.9234], ["Nb", 0.8268, 0.8751, 0.6091], ["Nb", 0.7793, 0.2063, 0.7202], ["Ta", 0.7749, 0.365, 0.9192], ["O", 0.5976, 0.3075, 0.8093], ["O", 0.6352, 0.6271, 0.4207], ["O", 0.3078, 0.8855, 0.8308], ["O", 0.0521, 0.7725, 0.8242], ["O", 0.6656, 0.3094, 0.7382], ["Ta", 0.4338, 0.9479, 0.797], ["O", 0.4992, 0.7215, 0.9564], ["Ta", 0.5945, 0.6833, 0.8322], ["O", 0.7594, 0.0488, 0.7385], ["O", 0.056, 0.2773, 0.4889], ["O", 0.0271, 0.2399, 0.9519], ["Ta", 0.087, 0.6453, 0.8607], ["O", 0.025, 0.0796, 0.8041], ["O", 0.6792, 0.2801, 0.8854], ["O", 0.0121, 0.7147, 0.7196], ["O", 0.3513, 0.8546, 0.5115], ["O", 0.9054, 0.3864, 0.8917], ["Nb", 0.9707, 0.4663, 0.6486], ["Ta", 0.0135, 0.6573, 0.5588], ["O", 0.3685, 0.3637, 0.991], ["O", 0.1325, 0.1393, 0.4182], ["O", 0.8325, 0.7691, 0.4454], ["O", 0.6359, 0.0873, 0.4091], ["O", 0.0808, 0.5588, 0.9098], ["Ta", 0.7269, 0.8958, 0.7594], ["O", 0.4855, 0.0848, 0.8164], ["O", 0.7676, 0.4379, 0.4904], ["O", 0.8456, 0.2564, 0.517], ["O", 0.7246, 0.7901, 0.6317], ["Ta", 0.1632, 0.0755, 0.7722], ["O", 0.8965, 0.9889, 0.5061], ["O", 0.2161, 0.6762, 0.7687], ["O", 0.5171, 0.8424, 0.8351], ["O", 0.2794, 0.5412, 0.9558], ["Nb", 0.8933, 0.0829, 0.837], ["O", 0.9383, 0.9777, 0.4342], ["O", 0.9513, 0.7766, 0.5931], ["O", 0.543, 0.2568, 0.4521], ["O", 0.0145, 0.7483, 0.9511], ["O", 0.9724, 0.4636, 0.4462], ["O", 0.9512, 0.7434, 0.8835], ["O", 0.982, 0.5367, 0.8385], ["O", 0.8618, 0.0147, 0.639], ["O", 0.6807, 0.5015, 0.9173], ["O", 0.6774, 0.6032, 0.9815], ["O", 0.7585, 0.949, 0.5657], ["O", 0.0809, 0.412, 0.684], ["O", 0.7491, 0.6894, 0.8592], ["O", 0.1322, 0.648, 0.9961], ["O", 0.7238, 0.5411, 0.7471], ["O", 0.2217, 0.155, 0.8924], ["O", 0.0578, 0.3496, 0.7935], ["Ta", 0.9473, 0.8574, 0.4758], ["Ta", 0.0748, 0.7604, 0.7654], ["O", 0.3995, 0.9117, 0.9046], ["O", 0.3158, 0.0022, 0.7632], ["O", 0.8669, 0.5563, 0.6787], ["Nb", 0.8997, 0.8627, 0.9243], ["O", 0.9676, 0.498, 0.7453], ["O", 0.409, 0.9941, 0.4422], ["O", 0.7006, 0.7725, 0.7994], ["O", 0.1089, 0.8545, 0.4686], ["O", 0.7197, 0.1742, 0.5878], ["O", 0.0178, 0.551, 0.608], ["Nb", 0.377, 0.8043, 0.8727], ["O", 0.5515, 0.3724, 0.5114], ["O", 0.8566, 0.4119, 0.9747], ["O", 0.638, 0.5308, 0.8157], ["O", 0.9775, 0.1294, 0.8803], ["O", 0.8794, 0.2548, 0.8281], ["O", 0.5583, 0.9104, 0.7619], ["O", 0.2197, 0.5919, 0.8354], ["Nb", 0.9279, 0.402, 0.4943], ["O", 0.9472, 0.7442, 0.5158], ["O", 0.858, 0.927, 0.8675], ["Nb", 0.2868, 0.9009, 0.4712], ["O", 0.3441, 0.8652, 0.9858], ["O", 0.4356, 0.2494, 0.8672], ["Nb", 0.5911, 0.189, 0.847], ["Nb", 0.6093, 0.4337, 0.7726], ["O", 0.3118, 0.769, 0.4373], ["Ta", 0.8127, 0.087, 0.5398], ["O", 0.1445, 0.1986, 0.7391], ["Nb", 0.4375, 0.3543, 0.4742], ["Nb", 0.1944, 0.2079, 0.4757], ["O", 0.7734, 0.2234, 0.9493], ["Ta", 0.6322, 0.6583, 0.9315], ["O", 0.9073, 0.3306, 0.6279], ["Nb", 0.8615, 0.7836, 0.8329], ["O", 0.5239, 0.6811, 0.8843], ["O", 0.4448, 0.4902, 0.4437], ["O", 0.6088, 0.0289, 0.9797], ["O", 0.2946, 0.285, 0.435], ["O", 0.436, 0.6431, 0.8105], ["Ta", 0.3124, 0.5403, 0.7905], ["O", 0.1012, 0.9205, 0.7565], ["O", 0.2447, 0.1567, 0.813], ["O", 0.5304, 0.2326, 0.9548], ["O", 0.1609, 0.6827, 0.5535], ["O", 0.7578, 0.2039, 0.6697], ["O", 0.9238, 0.2685, 0.7288], ["O", 0.0317, 0.9605, 0.9224], ["Nb", 0.8409, 0.1714, 0.6193], ["Nb", 0.643, 0.1198, 0.9369], ["O", 0.1284, 0.6219, 0.4164], ["O", 0.6697, 0.1332, 0.5125], ["O", 0.2237, 0.7346, 0.8966], ["Nb", 0.6869, 0.2828, 0.4898], ["O", 0.7238, 0.1004, 0.8297], ["O", 0.1939, 0.061, 0.9645], ["Ta", 0.2819, 0.2626, 0.8505], ["O", 0.7888, 0.9959, 0.9413], ["O", 0.7745, 0.7841, 0.7258], ["O", 0.8823, 0.8641, 0.9841], ["Nb", 0.8616, 0.6186, 0.7304], ["O", 0.9791, 0.5019, 0.5308], ["O", 0.5874, 0.0711, 0.891], ["Nb", 0.1657, 0.6507, 0.9422]]}, "definitions": "The barrier for holes is the channel's valence edge less the insulator's, and that for electrons is the insulator's conduction edge less the channel's. By our own rule, the glass's valence edge passes over one filled level for every 20 anions, which in oxides usually puts it 0.2 to 0.7 eV under the highest, and with nitrogen can put it further. Its conduction edge passes over up to as many empty levels that are spread over fewer than ten atoms.", "run_times": ["r²SCAN and HSE06 on the channel's crystal in our DFT code (8 atoms): 44 s on 16 vCPUs (Intel Xeon).", "melt, quench and vibrations of the glass with PET-MAD, 6 runs (98 atoms): 1,903 to 2,252 s each on 4 vCPUs (AMD EPYC).", "r²SCAN relaxation of the glass in our DFT code, 6 runs (98 atoms): 242 to 1,054 s each on 16 vCPUs (AMD EPYC, Intel Xeon).", "levels of the glass in our DFT code, once with HSE06 and twice with dielectric-dependent PBE0, 6 runs (98 atoms): 221 to 472 s each on 16 vCPUs (AMD EPYC, Intel Xeon).", "melt and quench of the insulator on the channel with PET-MAD, 10 runs (223 atoms): 529 to 1,405 s each on 16 vCPUs (AMD EPYC, Intel Xeon).", "r²SCAN relaxation of the stack in our DFT code, 10 runs (223 atoms): 254 to 591 s each on 16 vCPUs (AMD EPYC, Intel Xeon)."]}